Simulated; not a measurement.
{"formula": "Hf6Sn2As", "space_group": "P-62m", "property": "relaxed structure and formation energy", "method": {"name": "r²SCAN", "program": "dft", "known_error": "On alloys and other crystals with few anions or none in our tests, it missed measured formation enthalpies by 0.05 eV per atom and volumes by 1.5% on average. Its competing phases and elements may have used any of our builds. Put on one zero, their energies agreed within 0.13 meV per atom in nine of ten, but about one magnetic run in fifty ended in another state."}, "notes": ["A learned potential took the relaxation's first steps, and DFT finished it. No distortion of lower symmetry was looked for, except any that an order of spins or orbitals brings, so the crystal may be unstable against one.", "The values with spin–orbit coupling rest on a further run, with no atom moved. All the others leave it out.", "The hull is built from a list of measured and predicted phases of these elements, in the same method. Most of those were relaxed by a learned potential and then loosely by DFT, which in a few left the potential's cell as it was.", "In our tests the cohesive energies of 22 transition metals missed by 0.4 eV per atom on average, and a compound carries its elements' errors in proportion.", "The states at the Fermi level are averaged over about 0.1 eV.", "A label such as Hf1 counts that element's sites, in the structure's order.", "Our list of phases has no other structure of this formula, so none was compared.", "r²SCAN puts grey tin, the reference for Sn, about 0.1 eV per atom too far below white tin, the metal (against the real difference in Mehl et al., arXiv:2010.07168). So a metal's formation energy can be about 0.1 eV too high for each Sn atom, as our fit to measured intermetallics also finds, with a wide scatter. That changes its energy above the hull only where elemental Sn is a competing phase."], "values": {"formation_energy_eV_per_atom": -0.578, "energy_above_hull_meV_per_atom": 0, "cohesive_energy_eV_per_atom": 5.86, "band_gap_eV": 0.0, "states_at_fermi_level_per_eV_per_atom": 0.3, "unenhanced_sommerfeld_coefficient_mJ_per_K2_per_mol_of_atoms": 0.72, "density_g_per_cm3": 12.17, "volume_Å3_per_atom": 20.97, "magnetic_order": "none", "formation_energy_with_spin_orbit_eV_per_atom": -0.581, "band_gap_with_spin_orbit_eV": 0.0, "states_at_fermi_level_with_spin_orbit_per_eV_per_atom": 0.31, "dimensions_of_bonding": 3, "is_polar": false, "nearest_neighbours_Å": {"Hf–As": 2.68, "Hf–Sn": 2.89}, "neighbours": {"Hf1": "2 As at 2.68 Å, 2 Sn at 2.89 Å and 8 Hf (4 at 3.23, 2 at 3.26 and 2 at 3.30 Å)", "Hf2": "1 As at 2.98 Å, 4 Sn at 3.01 Å and 6 Hf (4 at 3.23 and 2 at 3.30 Å)", "Sn": "9 Hf (3 at 2.89 and 6 at 3.01 Å)", "As": "9 Hf (6 at 2.68 and 3 at 2.98 Å)"}, "shortest_distances_of_other_pairs_Å": {"Sn–Sn": 3.81}, "lowest_mixture_of_other_formulas": [{"formula": "Hf5Sn3", "space_group": "P6_3/mcm", "share_of_atoms": 0.593, "formation_energy_eV_per_atom": -0.433, "structure_is_from": "the Materials Project"}, {"formula": "Hf3As", "space_group": "C2/c", "share_of_atoms": 0.296, "formation_energy_eV_per_atom": -0.719, "structure_is_from": "the Materials Project"}, {"formula": "Hf2As", "space_group": "Pnnm", "share_of_atoms": 0.111, "formation_energy_eV_per_atom": -0.904, "structure_is_from": "the Materials Project"}], "energy_above_that_mixture_meV_per_atom": -8}, "structure": {"cell": {"a": 7.559, "c": 3.813}, "sites": [["Hf", "3f", 0.2489, 0, 0], ["Hf", "3g", 0.6059, 0, 0.5], ["Sn", "2c", "1/3", "2/3", 0], ["As", "1b", 0, 0, 0.5]], "relaxed_in": "r²SCAN", "before_relaxation": {"source": "a calculated one from the Alexandria database", "space_group": "P-62m", "cell": {"a": 7.616, "c": 3.798}, "sites": [["Hf", "3f", 0.2497, 0, 0], ["Hf", "3g", 0.6083, 0, 0.5], ["Sn", "2c", "1/3", "2/3", 0], ["As", "1b", 0, 0, 0.5]]}}, "notes_on_the_results": {"notes": ["The formation energy is relative to hcp Hf, grey Sn and black As (not its usual form).", "The relaxed crystal is itself among the listed phases, one from Alexandria.", "No lower state came from starting with parallel spins."]}, "run_times": {"relaxation_and_ground_state": ["The learned potential PET-MAD, first guess at the structure, which DFT may not use (9 atoms): 16 s on 4 vCPUs (AMD EPYC).", "r²SCAN single point, 5 runs (9 atoms): from 14 s (225 k-points, light settings) to 36 s (637 k-points) on 4 vCPUs (AMD EPYC), summing to 2.1 min.", "r²SCAN relaxation (9 atoms, 250 k-points, 6 steps): 40 s on 4 vCPUs (AMD EPYC).", "r²SCAN single point with band energies (9 atoms, 270 k-points, bands at 128 k-points): 18 s on 16 vCPUs (AMD EPYC).", "r²SCAN single point with density of states (9 atoms, 128 k-points, 1,024-point k-mesh for the density of states): 28 s on 4 vCPUs (AMD EPYC).", "r²SCAN+SOC single point with density of states (9 atoms, 128 k-points, 1,024-point k-mesh for the density of states): 34 s on 16 vCPUs (AMD EPYC).", "Together these used 28 vCPU-minutes."]}}